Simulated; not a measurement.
{"material": "amorphous SiO₂/largely crystalline HfO₂ with an oxide layer of Tl", "family": "dipole layers between amorphous silica and largely crystalline hafnia", "design": {"dopant": "Tl", "codopant": null, "share": 50}, "added_cations_1e14_per_cm2": {"Tl": 7.26}, "method": "Learned potentials made this structure. NEP89 quenched the two films, and PET-MAD relaxed them, and then, with every mass set to 25 u, melted the middle of the stack at 5000 K, held it at 3200 K for 4.5 ps, cooled it to 1400 K in 9 ps and then to 100 K, and relaxed it. r²SCAN at 500 eV (PAW, Γ point, dipole correction) then relaxed it for up to 12 steps, towards 0.12 eV/Å. Atoms tagged 0 stayed where the potentials put them, and those tagged 2 moved as one body. The undoped stacks' and crystalline oxides' values were calculated beforehand in the DFT code, with the same PAW files. A threshold shift is the vacuum step of a blank, which is the same stack with a layer of HfO₂, less this stack's.", "check_against_measurements": "This method missed its check: for six elements, differences between mean shifts were 0.32 V off, where 0.25 was allowed and predicting no change gives 0.44. That supports a large change's direction, and not its size. The other quantities are unchecked. No measured shift was compared for Tl.", "limits": "There is no silicon channel, gate metal or fixed charge, and the layer was put at the interface by hand. The potentials have no explicit long-range electrostatics. PET-MAD's energies favour large dipoles more than r²SCAN's do, so it probably exaggerates differences between layers. The slab's free faces can set its gap. The melt's height is fixed by an assumed volume for each oxide, which the added thickness mostly repeats.", "note": "This is one small glass. Its step scatters from glass to glass by 0.6 to 1.2 V, depending on the layer, so only the mean of many is a prediction. A state's shares are as the DFT code divides it among the atoms, and another division would give other shares.", "zero_of_the_shifts": "The blank only adds HfO₂ to HfO₂, which should shift nothing, yet its vacuum step lies 0.26 ± 0.05 V from that of the stack with no layer, for an unknown cause. So the zero of these shifts is unsure by about that much, and those from the blank were mostly more negative than the measured ones.", "threshold_shift_of_all_cells_V": {"mean": -1.111, "standard_error": 0.082, "cells": 122, "mean_from_the_stack_with_no_layer": -0.859}, "r2SCAN": {"vacuum_step_hafnia_less_silica_eV": -0.989, "slab_gap_eV": 3.051, "highest_filled_state_shares": {"Si": 0.01, "O": 0.7, "Hf": 0.03, "Tl": 0.26}, "lowest_empty_state_shares": {"Si": 0.01, "O": 0.33, "Hf": 0.04, "Tl": 0.63}, "threshold_shift_V": -0.863, "largest_force_left_eV_per_angstrom": 0.112, "dopants": {"Tl": {"effective_coordination_number": 2.82, "oxygen_bond_angstrom": 2.548, "share_of_its_oxygens_on_Si": 0.35, "share_of_its_oxygens_on_Hf": 0.78}}, "Si_O_Si_bridges": 45, "oxygens_on_one_Si": 6, "O_O_bonds": 0}, "structure_from_the_learned_potentials": {"cell_angstrom": [10.5, 10.5, 29.0], "elements": "Si Si Si O O O O O Si O O O O O O O O O Si O Si O O O Si O O O O O Si O Si O O Si Si O Si Si Si O O O Si O O O Si O O Si O Si Si O O O O O O O O Si O O O Si Si O Si Si Hf O O Hf Hf O Hf O O O O O O Hf O Hf O Hf Hf O O Hf Hf O O O O Hf O O Hf O O O O Hf Hf Hf O Hf O O O O O Hf O O O O O Hf O Hf Hf O Hf O O O Hf O Hf O O O O O Hf O O O Tl Tl Tl O Tl Tl Tl O O O Tl Tl", "tags": "101000110010010110110100101010110101100011110110011011010001100101011000122122212221121222221212122211121121112211112121112121221111222221211121111111111111", "positions_angstrom": [[6.472, 9.2, 10.475], [5.356, 6.507, 5.885], [5.592, 1.469, 9.217], [4.18, 5.397, 5.724], [1.628, 4.806, 5.652], [1.114, 8.47, 7.819], [4.914, 2.007, 10.616], [3.37, 3.624, 12.005], [8.049, 5.33, 6.096], [6.78, 2.412, 8.549], [0.234, 1.154, 12.839], [6.089, 2.103, 6.032], [2.906, 4.525, 7.948], [3.041, 1.199, 12.529], [0.042, 10.028, 6.02], [9.639, 2.339, 10.313], [5.237, 5.576, 12.696], [6.75, 5.894, 5.291], [2.941, 5.6, 9.156], [7.921, 8.62, 10.543], [1.043, 8.726, 6.226], [5.402, 8.112, 9.837], [2.514, 9.02, 5.667], [9.442, 9.755, 8.353], [0.535, 1.916, 9.462], [4.476, 9.098, 7.571], [6.013, 9.421, 12.07], [7.927, 3.803, 6.605], [1.746, 9.571, 12.427], [8.487, 1.21, 6.802], [10.155, 3.906, 10.31], [1.478, 1.059, 10.46], [0.017, 8.71, 8.976], [0.165, 4.61, 11.705], [3.513, 2.834, 6.011], [1.611, 0.669, 12.04], [9.444, 0.276, 13.474], [0.571, 7.324, 5.566], [4.574, 1.642, 6.384], [4.758, 7.742, 8.405], [4.209, 2.258, 12.075], [9.534, 0.342, 15.075], [6.258, 0.062, 9.616], [5.187, 2.388, 13.341], [0.358, 5.767, 6.005], [0.994, 3.483, 9.441], [0.514, 9.177, 10.403], [5.62, 6.753, 7.467], [9.351, 6.058, 8.531], [1.571, 5.925, 10.001], [9.062, 4.882, 9.621], [4.083, 9.208, 5.99], [4.093, 5.273, 10.246], [1.21, 5.874, 11.573], [9.804, 0.37, 7.224], [9.748, 7.346, 9.339], [4.896, 7.964, 5.265], [0.142, 5.61, 7.626], [4.504, 1.344, 7.989], [7.882, 0.628, 13.059], [2.596, 5.927, 12.4], [0.369, 1.413, 7.928], [4.37, 0.25, 5.566], [3.974, 5.126, 11.874], [9.456, 5.36, 5.27], [0.396, 7.152, 12.134], [3.315, 7.041, 8.571], [0.421, 8.741, 11.946], [6.648, 10.053, 13.456], [8.207, 6.273, 7.417], [3.06, 4.377, 6.324], [7.349, 2.369, 7.013], [8.459, 5.155, 19.518], [9.996, 5.261, 23.678], [6.499, 8.068, 23.734], [8.094, 10.232, 19.64], [1.249, 9.219, 23.303], [9.998, 0.011, 23.68], [8.246, 3.968, 23.307], [4.506, 8.026, 17.708], [1.248, 7.749, 21.912], [1.246, 5.225, 21.72], [2.996, 5.261, 23.674], [9.805, 1.1, 20.07], [2.63, 4.134, 18.529], [2.998, 1.386, 22.204], [3.268, 2.933, 15.642], [8.25, 9.218, 23.307], [6.494, 2.818, 23.735], [6.497, 1.382, 22.209], [1.247, 3.969, 23.302], [8.245, 2.498, 21.921], [3.388, 0.458, 16.504], [2.998, 6.635, 22.204], [9.991, 2.339, 18.454], [4.756, 10.474, 21.722], [6.821, 1.342, 19.949], [2.998, 8.071, 23.73], [4.753, 5.226, 21.722], [4.748, 3.969, 23.304], [6.204, 2.755, 16.114], [3.108, 9.614, 19.44], [1.153, 10.117, 19.569], [8.248, 7.748, 21.918], [9.701, 9.282, 12.836], [8.061, 8.909, 18.104], [8.247, 5.222, 21.724], [6.639, 2.007, 17.965], [9.867, 7.815, 18.231], [2.628, 2.378, 17.483], [4.75, 7.75, 21.916], [9.995, 1.383, 22.207], [6.199, 0.198, 16.894], [9.445, 8.187, 16.166], [0.665, 2.643, 16.86], [10.01, 6.455, 20.073], [8.247, 10.473, 21.724], [4.489, 10.118, 18.005], [6.497, 5.259, 23.681], [6.472, 6.488, 20.038], [4.556, 1.769, 18.345], [5.315, 0.026, 14.211], [1.246, 10.474, 21.72], [8.199, 9.782, 16.278], [10.001, 8.071, 23.73], [4.807, 1.641, 15.3], [4.751, 9.219, 23.305], [1.245, 2.498, 21.913], [1.399, 5.448, 19.484], [1.504, 1.477, 18.952], [5.934, 9.382, 19.528], [8.552, 6.208, 17.925], [6.499, 6.633, 22.208], [4.748, 2.5, 21.915], [9.997, 6.634, 22.206], [6.498, 0.009, 23.683], [2.999, 0.012, 23.673], [1.055, 6.581, 17.93], [2.996, 2.821, 23.728], [10.304, 4.058, 19.437], [4.913, 7.713, 19.62], [8.503, 0.94, 17.778], [9.998, 2.821, 23.732], [0.66, 9.422, 17.784], [1.351, 9.189, 15.597], [1.028, 3.547, 14.632], [4.962, 4.2, 19.544], [3.102, 6.565, 20.082], [7.118, 3.841, 13.478], [4.164, 8.052, 13.591], [8.06, 6.307, 15.575], [9.874, 9.057, 19.908], [7.324, 9.046, 14.549], [8.055, 3.439, 18.474], [7.899, 6.784, 11.916], [3.12, 6.243, 16.557]]}, "structure_after_r2SCAN": {"cell_angstrom": [10.5, 10.5, 29.0], "elements": "Si Si Si O O O O O Si O O O O O O O O O Si O Si O O O Si O O O O O Si O Si O O Si Si O Si Si Si O O O Si O O O Si O O Si O Si Si O O O O O O O O Si O O O Si Si O Si Si Hf O O Hf Hf O Hf O O O O O O Hf O Hf O Hf Hf O O Hf Hf O O O O Hf O O Hf O O O O Hf Hf Hf O Hf O O O O O Hf O O O O O Hf O Hf Hf O Hf O O O Hf O Hf O O O O O Hf O O O Tl Tl Tl O Tl Tl Tl O O O Tl Tl", "tags": "101000110010010110110100101010110101100011110110011011010001100101011000122122212221121222221212122211121121112211112121112121221111222221211121111111111111", "positions_angstrom": [[6.529, 9.179, 10.418], [5.356, 6.507, 5.885], [5.614, 1.448, 9.198], [4.18, 5.397, 5.724], [1.628, 4.806, 5.652], [1.114, 8.47, 7.819], [4.985, 2.009, 10.593], [3.528, 3.627, 12.067], [8.049, 5.33, 6.096], [6.78, 2.412, 8.549], [0.387, 1.166, 12.766], [6.089, 2.103, 6.032], [2.906, 4.525, 7.948], [3.173, 1.202, 12.491], [0.042, 10.028, 6.02], [9.701, 2.331, 10.333], [5.361, 5.631, 12.615], [6.75, 5.894, 5.291], [2.968, 5.592, 9.154], [7.967, 8.573, 10.443], [1.043, 8.726, 6.226], [5.409, 8.112, 9.83], [2.514, 9.02, 5.667], [9.442, 9.755, 8.353], [0.583, 1.92, 9.456], [4.476, 9.098, 7.571], [6.163, 9.413, 12.028], [7.927, 3.803, 6.605], [1.899, 9.569, 12.334], [8.487, 1.21, 6.802], [10.201, 3.906, 10.316], [1.594, 1.071, 10.396], [0.017, 8.71, 8.976], [0.225, 4.61, 11.709], [3.513, 2.834, 6.011], [1.756, 0.671, 11.973], [9.607, 0.303, 13.409], [0.571, 7.324, 5.566], [4.574, 1.642, 6.384], [4.758, 7.742, 8.405], [4.354, 2.252, 12.078], [9.731, 0.359, 15.005], [6.289, 0.038, 9.565], [5.396, 2.343, 13.293], [0.358, 5.767, 6.005], [1.025, 3.491, 9.423], [0.568, 9.188, 10.373], [5.62, 6.753, 7.467], [9.351, 6.058, 8.531], [1.609, 5.914, 10.002], [9.096, 4.871, 9.622], [4.083, 9.208, 5.99], [4.135, 5.244, 10.218], [1.286, 5.864, 11.575], [9.804, 0.37, 7.224], [9.788, 7.328, 9.341], [4.896, 7.964, 5.265], [0.142, 5.61, 7.626], [4.504, 1.344, 7.989], [8.04, 0.643, 13.0], [2.687, 5.915, 12.379], [0.369, 1.413, 7.928], [4.37, 0.25, 5.566], [4.077, 5.137, 11.852], [9.456, 5.36, 5.27], [0.505, 7.164, 12.127], [3.315, 7.041, 8.571], [0.555, 8.749, 11.912], [6.842, 10.034, 13.397], [8.207, 6.273, 7.417], [3.06, 4.377, 6.324], [7.349, 2.369, 7.013], [8.863, 5.08, 19.406], [10.406, 5.177, 23.56], [6.909, 7.984, 23.616], [8.465, 10.145, 19.533], [1.659, 9.135, 23.185], [10.408, -0.073, 23.562], [8.656, 3.885, 23.189], [4.883, 7.987, 17.615], [1.658, 7.665, 21.794], [1.656, 5.141, 21.602], [3.406, 5.178, 23.556], [10.212, 1.008, 19.957], [3.025, 4.08, 18.457], [3.408, 1.302, 22.086], [3.628, 2.915, 15.588], [8.66, 9.134, 23.189], [6.904, 2.735, 23.617], [6.907, 1.298, 22.091], [1.657, 3.885, 23.184], [8.655, 2.414, 21.803], [3.709, 0.419, 16.46], [3.408, 6.552, 22.086], [10.365, 2.268, 18.357], [5.166, 10.391, 21.604], [7.21, 1.275, 19.835], [3.408, 7.988, 23.612], [5.163, 5.142, 21.604], [5.158, 3.885, 23.186], [6.605, 2.702, 16.003], [3.482, 9.568, 19.363], [1.517, 10.05, 19.465], [8.658, 7.664, 21.8], [9.84, 9.305, 12.789], [8.414, 8.813, 18.002], [8.657, 5.138, 21.606], [7.034, 1.96, 17.865], [10.244, 7.747, 18.103], [2.981, 2.324, 17.416], [5.16, 7.666, 21.798], [10.405, 1.299, 22.089], [6.545, 0.146, 16.784], [9.771, 8.142, 16.031], [1.031, 2.589, 16.775], [10.4, 6.387, 19.953], [8.657, 10.389, 21.606], [4.849, 10.058, 17.93], [6.907, 5.175, 23.563], [6.895, 6.434, 19.917], [4.946, 1.737, 18.221], [5.512, -0.022, 14.165], [1.656, 10.391, 21.602], [8.484, 9.722, 16.191], [10.411, 7.987, 23.612], [5.132, 1.605, 15.279], [5.161, 9.135, 23.187], [1.655, 2.414, 21.795], [1.786, 5.388, 19.382], [1.884, 1.41, 18.865], [6.318, 9.33, 19.422], [8.963, 6.106, 17.792], [6.909, 6.549, 22.09], [5.158, 2.416, 21.797], [10.407, 6.55, 22.088], [6.908, -0.075, 23.565], [3.409, -0.072, 23.555], [1.437, 6.515, 17.814], [3.406, 2.738, 23.61], [10.702, 3.986, 19.326], [5.319, 7.643, 19.523], [8.866, 0.847, 17.687], [10.408, 2.737, 23.614], [1.048, 9.346, 17.672], [1.646, 9.166, 15.468], [1.43, 3.546, 14.565], [5.35, 4.186, 19.384], [3.505, 6.492, 19.962], [7.323, 3.792, 13.416], [4.395, 7.995, 13.572], [8.328, 6.284, 15.521], [10.25, 8.971, 19.789], [7.564, 9.024, 14.458], [8.459, 3.362, 18.369], [7.981, 6.819, 11.95], [3.471, 6.226, 16.45]]}, "run_times": ["melt and quench of 2 cells with the learned potential PET-MAD, 64 runs (156 atoms): 1,839 to 5,260 s each on 4 vCPUs (AMD EPYC, Intel Xeon).", "r²SCAN relaxation, 122 runs (156 atoms): 89 to 1,435 s each on 16 vCPUs (AMD EPYC, Intel Xeon).", "HSE06 single point, 4 runs (156 atoms): 441 to 870 s each on 16 vCPUs (AMD EPYC, Intel Xeon)."]}